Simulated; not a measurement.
{"formula": "La6Te3SeS2", "space_group": "C2/m", "property": "electric field gradients and quadrupole couplings", "method": {"name": "r²SCAN+rVV10", "program": "dft", "known_error": "In our tests on 74 crystals, 83 quadrupole couplings of various elements lay typically 10% from the measured ones, and within 25% four times in five, though small ones can be far off."}, "notes": ["The gradients are for atoms at rest. Vzz is the tensor's principal value of largest size. A coupling is the size of eQVzz/h, for the isotope's tabulated quadrupole moment Q (Stone, IAEA, INDC(NDS)-0833, 2021). A site's number counts its element's sites in the structure's order.", "Spin–orbit coupling is left out, which can move the gradients at and beside Te. In our tests it moved some heavy elements' by next to nothing, and Bi's in Bi₂Se₃ by over half."], "caution": "Some of these results are doubtful; see the notes after them.", "structure": {"cell": {"a": 7.536, "b": 13.052, "c": 7.701, "beta": 109.03}, "sites": [["La", "4i", 0.2294, 0, 0.7126], ["La", "8j", 0.2424, 0.3292, 0.715], ["Te", "2a", 0, 0, 0], ["Te", "4g", 0, 0.3363, 0], ["Se", "2d", 0, 0.5, 0.5], ["S", "4h", 0, 0.1671, 0.5]], "relaxed_in": "r²SCAN+rVV10", "starting_structure": "a calculated one from the Alexandria database"}, "values": {"sites": {"La1": {"Vzz_1e21_V_per_m2": 0.93, "asymmetry": 0.43, "Vzz_axis": "at 54° to its shortest bond (to S)", "isotope": "139La", "quadrupole_coupling_size_MHz": 4.66, "highest_NQR_line_MHz": 0.979}, "La2": {"Vzz_1e21_V_per_m2": 0.9, "asymmetry": 0.19, "Vzz_axis": "at 54° to its shortest bond (to S)", "isotope": "139La", "quadrupole_coupling_size_MHz": 4.5, "highest_NQR_line_MHz": 0.96}, "Te1": {"Vzz_1e21_V_per_m2": -2.66, "asymmetry": 0.58}, "Te2": {"Vzz_1e21_V_per_m2": 2.03, "asymmetry": 0.66}, "Se": {"Vzz_1e21_V_per_m2": -0.61, "asymmetry": 0.43}, "S": {"Vzz_1e21_V_per_m2": 0.1, "asymmetry": 0.81, "isotope": "33S", "quadrupole_coupling_size_MHz": 0.165, "highest_NQR_line_MHz": 0.091}}}, "ground_state": {"method": "r²SCAN+rVV10", "program": "dft", "energy_above_hull_meV_per_atom": 3, "magnetic_order": "none"}, "notes_on_the_results": {"notes": ["At La2, a coarser mesh of k-points changes the gradient by 6%.", "At Te1, Te2, Se and S, a coarser mesh of k-points may change the gradient by up to a quarter, or by 0.04 × 10²¹ V/m² where it is small.", "Where the asymmetry is near 1, Vzz's sign and axis say little."]}, "run_times": {"this_property": ["r²SCAN+rVV10 single point with electric field gradients, 2 runs (12 atoms): 20 s (256 k-points) and 28 s (525 k-points) on 16 vCPUs (AMD EPYC)."]}}